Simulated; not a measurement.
{"formula": "Fe4Sb3", "space_group": "C2/m", "property": "orbital make-up of the electronic states", "method": {"name": "r²SCAN, with Löwdin's projections of the states", "program": "our DFT code", "known_error": "In our tests on 61 crystals, our DFT code and VASP agreed within 0.05 eV on a centre and 1 point on a share nine times in ten, but another choice of orbitals often changes a share by 10 to 60% of itself, and typically moves a centre by 0.1 eV, or by 0.3 for an early metal's d and 0.7 for a metal's p."}, "notes": ["Our DFT code projects the states on free atoms' orbitals, made orthogonal by Löwdin's method, and our own script averages over energy, so counts and shares are approximate.", "A shell's centre is the mean energy of the middle 80% of its filled states, over all its element's atoms, and its marks are the means around their 10% and 90% points. Its count includes its share of the bonds, so a formally empty shell has one too.", "Energies are from the Fermi level, and states are counted down to −12 eV, or −17 for Sb 5s and Sb 5p. A shell may have gaps between its marks, so its centre is a mean and needn't be a level. Weight in a distant band can pull a mark far out, and the centre too.", "Densities of states are of both spins, and are converged to about 5%, except beside narrow peaks and in dips. Those at the Fermi level are averaged over about 0.1 eV, so beside a steep edge they take in its tail.", "The rest of the states lies in shells that aren't named, such as most elements' outer s, or in no orbital, as between the atoms. Most metals' empty p shells aren't projected on, so their neighbours' counts and shares take in part of that weight.", "These states are calculated without spin–orbit coupling, which would split Sb 5p.", "The remaining notes are on the crystal's structure and ground state.", "r²SCAN puts the magnetic metals Cr, Fe and Co too low in energy beside many of their compounds, so one that has been made can seem unstable, most of all where that element is among its competing phases.", "r²SCAN can give a metal moments that are too large, or that the real one lacks, and can choose the wrong order."], "caution": "The crystal's structure or ground state is in some doubt; see the notes after the results.", "structure": {"cell": {"a": 12.695, "b": 4.01, "c": 10.292, "beta": 108.14}, "sites": [["Fe", "2a", 0, 0, 0], ["Fe", "2c", 0, 0, 0.5], ["Fe", "4i", 0.2071, 0, 0.1564], ["Fe", "4i", 0.396, 0, 0.5396], ["Fe", "4i", 0.4125, 0, 0.3127], ["Sb", "4i", 0.0441, 0, 0.2646], ["Sb", "4i", 0.2223, 0, 0.6516], ["Sb", "4i", 0.3639, 0, 0.031]], "relaxed_in": "r²SCAN", "starting_structure": "a guess, made by putting other elements into a known structure and scaling its cell"}, "values": {"filled_shells": {"Fe 3d": {"electrons_per_atom": 6.8, "centre_eV": -2.78, "lower_mark_eV": -4.7, "upper_mark_eV": -0.8}, "Sb 5s": {"electrons_per_atom": 1.7, "centre_eV": -9.86, "lower_mark_eV": -11.7, "upper_mark_eV": -4.5}, "Sb 5p": {"electrons_per_atom": 3.7, "centre_eV": -3.73, "lower_mark_eV": -6.6, "upper_mark_eV": -1.1}}, "states_at_the_fermi_level_per_eV_per_atom": 0.45, "mean_states_per_eV_per_atom_in_ranges_from_the_fermi_level": {"−1.5 to 0 eV": 0.75, "−0.3 to 0 eV": 0.56, "0 to 0.3 eV": 0.47, "0 to 1.5 eV": 0.78}, "shares_at_the_fermi_level_percent": {"Fe 3d": 60, "Sb 5p": 28, "Sb 5s": 3, "the rest": 9}, "states_at_the_fermi_level_per_eV_per_atom_of_its_element": {"Fe 3d": 0.48, "Sb 5s": 0.035, "Sb 5p": 0.3}}, "ground_state": {"method": "r²SCAN", "program": "our DFT code", "energy_above_hull_meV_per_atom": 102, "magnetic_order": "ferromagnetic"}, "notes_on_the_results": {"notes": ["Within 1.5 eV of the Fermi level the density of states, per eV and atom and averaged over about 0.1 eV, is highest (1.19) at +1.35 eV. Within 1.5 eV of the Fermi level it is lowest (0.43) at +0.10 eV.", "The remaining notes are on the crystal's structure and ground state.", "The crystal's relaxation moved far from the starting structure."]}, "run_times": {"this_property": ["Our DFT code, r²SCAN single point with density of states (14 atoms, 324 k-points, 2,023-point k-mesh for the density of states, spin-polarised): 7.0 min on 16 vCPUs (Intel Xeon)."]}}